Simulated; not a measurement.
{"formula": "MgAg5Ga", "space_group": "P4/mmm", "property": "optical response and colour of a metal", "method": {"name": "r²SCAN", "program": "dft", "known_error": "In our tests on 21 metals, its reflectance near 633 nm missed the measured one by 4 percentage points in the median, but by 19 to 28 in copper, TiN and AuAl₂, and in an earlier test by 38 in VN."}, "notes": ["The spectrum is that of independent particles, without local fields or spin–orbit coupling. The free electrons' damping isn't calculated, but taken as 0.1 eV. The transitions between bands are smeared by 0.1 eV, and their lifetimes, which would smooth peaks and dips, are left out.", "A reflectance is a flat surface's at normal incidence, and the colour is that of its mirror reflection in daylight. They and ε are means over polarisations. The film is free-standing and has that mean ε, and the sunlight is AM1.5G. The sphere is far smaller than the wavelength, and a value for a range is a mean over photon energy.", "r²SCAN puts the filled d bands of Ag too high, so any transitions from them begin too low, in a true metal by some tenths of an eV.", "The lowest plasmon is taken as the first energy at which ε₁ rises through zero with an ε₂ under 2, or under 5 if that zero is sharp. The strongest peak of energy loss can lie far higher."], "values": {"unscreened_plasma_energy_of_free_electrons_eV": 7.96, "least_unscreened_plasma_energy_over_polarisations_eV": 7.59, "polarisation_of_plasmon_and_onset": "none, as they are those of the mean ε", "lowest_plasmon_eV": 7.72, "interband_onset_eV": null, "reflectance_percent": {"450 nm": 72, "550 nm": 84, "633 nm": 87, "650 nm": 86}, "permittivity_at_633_nm": {"ε1": -21, "ε2": 8.2}, "interband_ε2": {"0.5 eV": 46, "0.75 eV": 27, "1 eV": 24, "1.25 eV": 19, "1.5 eV": 14, "2 eV": 6.7, "3 eV": 3.9, "5 eV": 3.4}, "plasmonic_quality_−ε1/ε2_at_633_nm": 2.5, "colour_CIELAB": {"L*": 93, "a*": -1, "b*": 8, "C*": 8}, "sunlight_absorbed_by_an_opaque_piece_percent": 15, "daylight_through_a_10_nm_film_percent": 38, "width_of_hyperbolic_range_eV": 0.0, "absorption_of_a_small_sphere_in_water_um2_per_um3": {"400 to 700 nm": 18, "700 to 1350 nm": 1.9}, "mean_interband_ε2_from_800_to_2500_nm": 24}, "structure": {"cell": {"a": 4.259, "c": 7.011}, "sites": [["Mg", "1a", 0, 0, 0], ["Ag", "1c", 0.5, 0.5, 0], ["Ag", "4i", 0, 0.5, 0.2809], ["Ga", "1d", 0.5, 0.5, 0.5]], "relaxed_in": "r²SCAN", "starting_structure": "a calculated one from the Alexandria database"}, "ground_state": {"method": "r²SCAN", "program": "dft", "energy_above_hull_meV_per_atom": 69, "magnetic_order": "none"}, "notes_on_the_results": {"notes": ["The free electrons' plasma energy is 7.96 eV (8.1 across c and 7.6 along c). With the transitions between bands, the lowest plasmon lies at 7.72 eV, where the mean ε₁ rises through zero and ε₂, with the free electrons' part, is 1.8. By axis, the lowest plasmons are: 7.63 eV across c and 7.96 eV along c.", "Up to 8 eV, the mean ε₂ of the transitions between bands has a local peak of 3.9 at 4.2 eV. It is already over 1 at 0.3 eV, the lowest energy that is looked at, so no onset is given. A clear window, in which it stays under 1 just above the plasmon, is looked for only where the plasmon lies under 5 eV.", "At 633 nm, depending on the polarisation, it reflects 90% across c and 80% along c, a contrast of 9 points by the unrounded values.", "Between 0.5 and 5 eV, a small sphere of it in water absorbs with its most prominent peak at 3.49 eV, where its cross-section for each volume is 152 μm² per μm³ and ε is −3.5 + 1.9i for the polarisation that absorbs most. The sphere's plasmon needs ε₁ near −3.5 and a small ε₂.", "From 7.64 eV to 7.96 eV, ε₁ is negative for one polarisation and positive for another. But to count as hyperbolic it has to be larger in size than ε₂ in both, and no such range is 0.05 eV wide. Within that stretch it comes nearest at 7.77 eV, where ε is 0.13 + 1.8i across c and −0.12 + 1.6i along c."]}, "run_times": {"this_property": ["r²SCAN single point with independent-particle optics (7 atoms, 486 k-points, 100 bands, k·p interpolation between the k-points): 68 s on 4 vCPUs (AMD EPYC)."]}}